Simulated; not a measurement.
{"step": "MoF5* + SiCl3* → MoF4* + SiCl3F*", "face": "Mo₃Si(110)", "about": "Part of a network of reactions for the thermal atomic layer deposition of Mo3Si on itself. The slab was cut from the crystal at rev-vdW-DF2's lattice (a = 4.891 Å), and is 6.7 Å thick, with its lowest 44% of atoms held and Si outermost. In rev-vdW-DF2 it had the lowest surface energy of 15 endings of 5 low-index faces that aren't polar, each in its smallest cell, at chemical potentials midway between those of the film's equilibria with its two neighbouring solids. In rev-vdW-DF2's tests of this slab with Cl, CO and an adatom, a finer k-mesh than the energies' moved an energy of adsorption by up to 0.008 eV (0.5%), a wider cell (where the site was the same) by 0.005 eV (0.3%), and more held layers by 0.05 eV (3.1%), where the percentages are of those energies' mean size.", "method": "Plane-wave PAW DFT in our DFT code. rev-vdW-DF2 made the structures and vibrations, from starts that learned potentials proposed, and r²SCAN+rVV10, optB88-vdW and RPBE are single points on those structures. optB88-vdW is close kin to rev-vdW-DF2, so their agreement shows little, and RPBE has no dispersion, so it binds large fragments too weakly. A star marks what is adsorbed. Each fragment is alone in its cell on a clean face, where a film that grows is crowded and rough. Energies are electronic, with no zero-point energy unless they say so. The slab is Mo72Si36, with its lowest 48 atoms held, in a cell of 2.03 nm² by 25 Å, with a dipole correction. Its k-mesh is 2×2 shifted for structures and 2×2 shifted for energies, which are extrapolated from a Gaussian smearing of 0.2 eV. Each energy had a search for lower electronic states. rev-vdW-DF2's also tested for a magnet, and the other methods have spin only where it found one. Wavenumbers are with the slab held still, so by the reduced mass the stretch of a bond to one of its atoms is too low, by up to about half where that atom is much the lighter. Reactants and products are each at their lowest found, and apart, from runs that aren't among those timed here. For a metal complex that any cycle doses, a whole silane, H2, O2, O3 and N2O, that is only among the forms in which it lands from the gas. Atoms count as bonded within 1.22 times the sum of their covalent radii plus 0.1 Å, and hollows of different stacking aren't told apart.", "search": "The learned potential PET-MAD began 18 scans and 40 guesses with the bonds half made, and refined the lowest, which it also tried at 24 other places. Another learned potential climbed from 32 copies of the lowest tops. DFT tried 2 of the lowest paths, and a lower one may exist. Moves between sites and conformers are taken to be faster than the step. One calculator jumped between all these structures, which is the likely cause of any warning on its trajectory's energy.", "known_errors": ["Against 15 barriers of small molecules on Ru, Rh, Ir and NiAl, derived from measurements (three are those of functionals that match molecular beams, one of them RPBE), the mean absolute error was 0.41 eV (46% of the mean size) in rev-vdW-DF2, 0.50 (55%) in r²SCAN+rVV10, 0.35 (39%) in optB88-vdW and 0.16 (18%) in RPBE. On average rev-vdW-DF2 put the 7 from the gas 0.56 eV (77%) too low, the 5 splittings on the surface 0.29 eV (31%) too low and the 3 recombinations 0.28 eV (22%) too high. In rev-vdW-DF2, 29 differences between them of over 0.2 eV (0.87 on average) were 58% off, and 86% had the right sign. So rev-vdW-DF2 missed our pass mark (0.2 eV and 25%, with differences under 50% off and 85% right in sign). RPBE met it. Trends between faces are barely tested. No measured case had a halogen, a precursor or a large ligand, or was on Mo or a silicide.", "In all 26 whole reactions that were checked against tabulated enthalpies (of metal halides, carbonyls and RuO₄), all four methods put the way from the gaseous precursor to the film too far uphill, by a mean 1.6 to 1.9 eV a molecule (47% to 57% of the mean size). Their spread doesn't show this error, and how it's shared among the steps is unknown.", "A random 162 steps were searched again on PET-MAD alone, about three times as hard and from another seed. In rev-vdW-DF2 its top was over 0.1 eV lower (about 14% of a typical barrier) in 24, and that much higher in 11. Only 10 of the lower ones were converged saddles that lead to the products, and those were at most 0.5 eV lower.", "As a test of the program alone, VASP made r²SCAN+rVV10 single points on the same structures for 1099 steps of smaller fragments without spin. Its barriers differed from our DFT code's by a mean 0.004 eV (0.6% of their mean size), and by at most 0.03."], "outcome": "The top is a saddle that was converged on DFT's forces, with a negative curvature along its mode. DFT relaxations from its two sides gave the structures before and after it. Those could stop at 0.05 eV/Å, so either may be a shelf and no true minimum.", "top_above_the_reactants_eV": {"rev-vdW-DF2": 0.9, "r²SCAN+rVV10": 1.01, "optB88-vdW": 0.82, "RPBE": 0.9, "range": "0.19 eV, 21% of their mean size (0.19 eV without RPBE)"}, "reaction_energy_eV": {"rev-vdW-DF2": 0.15, "r²SCAN+rVV10": 0.09, "optB88-vdW": 0.1, "RPBE": -0.34, "range": "0.49 eV, 288% of their mean size (0.06 eV without RPBE)", "signs": "differ, but only by RPBE's"}, "rates": {"about": "By transition-state theory, at kT/h over the highest in free energy of the top and the two sides, with no tunnelling, diffusion or count of equivalent paths. Where two fragments meet, a constant is per site, and is to be multiplied by both coverages. The adsorbate's atoms vibrate harmonically on a rigid slab, with imaginary modes and those under 50 cm⁻¹ raised to that, which understates the entropy of what is loosely bound.", "°C": [200, 300, 400], "forward": {"rev-vdW-DF2_zero_point_change_to_the_top_eV": -0.01, "rev-vdW-DF2_prefactor_over_the_top_at_300_°C_per_s": "1.4e+13", "log10_rate_constant_per_s": {"rev-vdW-DF2": [3.7, 5.4, 6.5], "r²SCAN+rVV10": [2.5, 4.4, 5.7], "optB88-vdW": [4.5, 6.0, 7.1], "RPBE": [3.7, 5.3, 6.5], "range": [2.0, 1.6, 1.4], "range_without_RPBE": [2.0, 1.6, 1.4]}}, "backward": {"rev-vdW-DF2_zero_point_change_to_the_top_eV": -0.03, "rev-vdW-DF2_prefactor_over_the_top_at_300_°C_per_s": "4.9e+11", "log10_rate_constant_per_s": {"rev-vdW-DF2": [4.1, 5.4, 6.4], "r²SCAN+rVV10": [2.2, 3.9, 5.1], "optB88-vdW": [4.3, 5.6, 6.5], "RPBE": [-1.3, 1.0, 2.6], "range": [5.6, 4.6, 3.9], "range_without_RPBE": [2.1, 1.7, 1.4]}}}, "in_rev-vdW-DF2": {"apart": {"MoF5*": "Mo to 3 Mo and 3 Si; F to 1 Mo; F to 1 Si (×3)", "SiCl3*": "Si to 1 Mo; Cl to 1 Mo", "MoF4*": "Mo to 3 Mo and 3 Si; F to 1 Si (×3)", "SiCl3F*": "no bond to the slab"}, "along_the_path": {"before": {"eV_against_the_top_on_the_structures_mesh": -0.03, "parting_Mo1–F6_Å": 1.89, "forming_F6–Si8_Å": 3.15, "bonded": "Mo to 2 Mo and 2 Si; F to 1 Si; F to 1 Mo (×2); Si to 1 Mo and 1 Si; Cl to 1 Si"}, "top": {"eV_against_the_top_on_the_structures_mesh": 0.0, "parting_Mo1–F6_Å": 1.9, "forming_F6–Si8_Å": 2.96, "bonded": "Mo to 2 Mo and 2 Si; F to 1 Si; F to 1 Mo (×2); Si to 1 Mo; Cl to 1 Si"}, "after": {"eV_against_the_top_on_the_structures_mesh": -1.32, "parting_Mo1–F6_Å": 3.95, "forming_F6–Si8_Å": 1.61, "bonded": "Mo to 2 Mo and 2 Si; F to 1 Si; F to 1 Mo; Si to 1 Mo; Cl to 1 Mo; Cl to 1 Mo and 1 Si"}}, "at_the_top": {"bonds_to_the_slab_Å": {"Mo1–Mo(s)": [2.51, 3.09], "Mo1–Si(s)": [2.8, 3.03], "F2–Si(s)": [1.73], "F4–Mo(s)": [2.16], "F5–Mo(s)": [2.28], "Si8–Mo(s)": [2.46], "Cl10–Si(s)": [2.21]}, "own_bonds_Å": {"Mo1–F2": 2.26, "Mo1–F3": 1.86, "Mo1–F4": 2.03, "Mo1–F5": 2.03, "Mo1–F6": 1.9, "Cl7–Si8": 2.08, "Si8–Cl9": 2.06}, "bader_charge_e": -2.08, "bader_charges_e": {"Mo1": 1.84, "F2": -0.83, "F3": -0.57, "F4": -0.67, "F5": -0.66, "F6": -0.61, "Cl7": -0.71, "Si8": 1.54, "Cl9": -0.71, "Cl10": -0.7}, "work_function_eV": {"clean": 4.7, "with_it": 5.27}, "d_band_centre_of_the_bonded_atoms_when_clean_eV": -0.28, "largest_move_of_a_slab_atom_Å": 0.23, "wavenumbers_cm-1": "75i 40 54 57 67 75 99 107 112 120 122 133 161 171 197 217 231 245 260 268 288 321 342 440 460 478 495 530 581 645", "structure_Å": "Mo1 0.00 0.00 1.88; F2 -2.25 0.00 1.71; F3 -0.67 1.31 3.03; F4 -0.56 -1.94 1.69; F5 1.40 1.46 1.71; F6 1.49 -0.90 2.63; Cl7 4.18 -2.49 2.85; Si8 2.64 -3.54 1.93; Cl9 1.37 -4.11 3.45; Cl10 4.15 -5.80 2.25; Mo(s) -0.55 -1.94 -0.47; Mo(s) 0.57 0.98 -0.36; Si(s) -2.06 0.18 0.00; Si(s) 2.08 -1.08 -0.04; Mo(s) 2.24 -3.56 -0.50; Si(s) 3.66 -5.64 0.10"}}, "notes": ["SiCl3F* is taken as it lands from the gas, with no full bond from its Si to the slab. A form with one may be much lower, and may be the one in which it lands on another face.", "Whatever has over nine atoms other than H is in a wider cell than the rest. Each energy is taken against its own cell's clean slab.", "Past the top further bonds part, to give MoF4* + SiCl2F* + Cl*, so the path doesn't end at the equation's products, and any backward rate follows only from detailed balance."], "doubts": ["Some of these results are doubtful; see the notes after them."], "notes_on_the_results": {"doubts": ["MoF4* is 0.25 eV higher in rev-vdW-DF2 in the lowest pose found with no bond past the usual limit."]}, "run_times": ["a search for a fragment's poses with the learned potential PET-MAD (114 atoms): 1,771 s on 16 vCPUs (AMD EPYC).", "a search for a step's saddles with the learned potential PET-MAD (118 atoms): 4,163 s on 16 vCPUs (AMD EPYC).", "rev-vdW-DF2 search for a saddle and its ends in our DFT code, with the learned potential PET-MAD choosing the steps, 2 runs (118 atoms): 1,592 to 9,875 s each on 16 vCPUs (AMD EPYC).", "rev-vdW-DF2 relaxation of a slab in our DFT code (108 atoms): 55 s on 16 vCPUs (AMD EPYC).", "rev-vdW-DF2 single point on a slab in our DFT code, with a search for lower electronic states, 3 runs (108 to 118 atoms): 33 to 477 s each on 16 vCPUs (AMD EPYC).", "r²SCAN+rVV10 single point on a slab in our DFT code, with a search for lower electronic states, 2 runs (108 to 118 atoms): 122 to 235 s each on 16 vCPUs (AMD EPYC).", "optB88-vdW single point on a slab in our DFT code, with a search for lower electronic states, 2 runs (108 to 118 atoms): 48 to 77 s each on 16 vCPUs (AMD EPYC).", "RPBE single point on a slab in our DFT code, with a search for lower electronic states, 2 runs (108 to 118 atoms): 31 to 88 s each on 16 vCPUs (AMD EPYC).", "searches for saddles and their ends with a learned potential, and not DFT (118 atoms): 33 s on one shared H100.", "rev-vdW-DF2 force constants of an adsorbate by finite differences in our DFT code, 2 runs (118 atoms): 1,121 to 1,240 s each on 16 vCPUs (AMD EPYC)."]}